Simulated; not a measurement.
{"compound": "Cr(C9H14Si)2", "formula": "C18H28CrSi2", "g_per_mol": 352.6, "ligands_with_charges_guessed_from_their_bond_lengths": {"C9H14Si": "C[Si](C)(C)c1ccccc1, bound by 6 C"}, "crystal": "The start is a measured structure (at 100 K, Braunschweig and Kupfer, 2006, doi:10.1107/S1600536806049154; COD 2211547). As it's used here, it's in P2_12_12_1 and is made of molecules, with 4 C18H28CrSi2 in a primitive cell.", "method": "Plane-wave PAW DFT in VASP 6.6.1, at 520 eV, without spin–orbit coupling. rev-vdW-DF2 relaxed the crystal, with its cell and in its starting symmetry unless a mode at Γ proved clearly unstable, and the free molecule. r²SCAN-D4, r²SCAN+rVV10 and, in all but the dearest crystals, PBE0-D4 are single points on those structures. The compound is taken to stay this crystal and to evaporate whole: melting, other crystal forms, the loss of a ligand and decomposition weren't calculated, so a value doesn't show that it can be sublimed. Each molecule is in a cube that keeps it over 9 Å from its images, with a dipole correction. The crystal's k-mesh is 3×1×1 for its energies, in a primitive cell of 6.5×16.7×16.9 Å, and repeats over at least 10.5 Å for its relaxation. PBE0's exact exchange is cut off at 7 Å in both phases. No larger or smaller molecule was tried in the vapour. Its vibrations weren't calculated, so it has no vapour pressure, and the crystal's stability is untested.", "known_errors": ["In a check against measurements, rev-vdW-DF2 met our marks for enthalpies and temperatures, but missed our mark for changes between like compounds. They're mostly halides, carbonyls, cyclopentadienyls and β-diketonates, with no amide or alkoxide. Some vibrations, single points and gases' shapes were redone after its first scores.", "On 69 measured crystals the enthalpy's mean error was 13% in rev-vdW-DF2, 13% in r²SCAN-D4, 19% in r²SCAN+rVV10 and 11% in PBE0-D4, with biases of +8%, +3%, +17% and +3%. Part of that is the measurements', as two of one compound differ by 13% on average, in the 39 that have several. In rev-vdW-DF2 the change between 92 like pairs was off by 14 kJ/mol (81% of its mean size), with the right sign in 40 of the 53 changes of 10 kJ/mol or more.", "On 29, the kelvins at which a measured pressure is reached were off by 8%, 12%, 8% and 12%, in that order of methods, and the pressures by a mean 1.0, 1.6, 1.0 and 1.7 powers of ten. For the 16 metal-organics, hypothetical packings included, log10 of the calculated pressure over the measured one averaged +1.2, +1.9, +0.1 and +2.4, and 9 M(acac)3's entropies of sublimation were 12 to 20% too high, which r²SCAN+rVV10's high enthalpies offset.", "Hypothetical packings were off by 24% in 25 enthalpies and 15% in 6 temperatures, in rev-vdW-DF2. The worst temperature, ZrBr4's, was off by -44%.", "A second DFT program, our DFT code, repeated 44 early crystals' static energies on the same structures. It differed by a mean 1.5% in r²SCAN+rVV10, but was always lower in rev-vdW-DF2: by 4 to 7% for compounds with carbon, and by up to 18% for halides.", "In small crystals, 680 eV (six tested) or finer grids (five) moved the static energies by 0.6% at most. Another 3 Å on the least vacuum and the mesh's least repeat (eleven) moved them by up to 0.3%, or 2% in SbI3. A larger cell for the vibrations moved six crystals' entropies by up to 1.6%, and their lowest optical modes by up to 7%, but in 39 whose first cell had forces of over 0.04 eV/Å it moved the entropy by up to 6%, and in 17 of those a low mode by 10 to 58%. ", "For a random 30 early molecules of over 35 atoms, a longer search of the gas's shapes, from another seed, gained at most 0.6 kJ/mol (0.3% of the static energy). "], "spin": {"net_unpaired_electrons": "0", "about": "The lowest that was found in r²SCAN, for the molecule in its starting shape. It's held in both phases, with the crystal's molecules parallel.", "others_in_kJ_per_mol_above_it": {"2": 126, "4": 351}}, "sublimation": [{"change": "Cr(C9H14Si)2, crystal → Cr(C9H14Si)2, gas", "static_energy_kJ_per_mol": {"rev-vdW-DF2": 122.1, "r²SCAN-D4": 109.1, "r²SCAN+rVV10": 125.4, "PBE0-D4": 107.8, "range": "17.6 kJ/mol, 15% of their mean size"}, "enthalpy_at_298_K_kJ_per_mol_guessed_as_2RT_less": {"rev-vdW-DF2": 117.2, "r²SCAN-D4": 104.1, "r²SCAN+rVV10": 120.4, "PBE0-D4": 102.9, "range": "17.5 kJ/mol, 16% of their mean size"}}], "parts_of_the_first_static_energy_kJ_per_mol": {"parting_the_rigid_molecules_in_rev-vdW-DF2": 127.2, "their_relaxing_in_the_gas_in_rev-vdW-DF2": -5.1, "the_D4_term_of_r²SCAN-D4": 78.6, "the_D4_term_of_PBE0-D4": 126.0}, "in_rev-vdW-DF2": {"mean_bonds_Å": {"measured": {"Cr–C": 2.148}, "relaxed_crystal": {"Cr–C": 2.144}, "gas": {"Cr–C": 2.139}}, "crystal": {"density_g_per_cm3": 1.29, "short_contacts_between_molecules_Å": {"C···H": 2.6, "C···C": 3.38, "H···H": 2.32}, "space_group": "P2_12_12_1", "hall_symbol": "P 2ac 2ab", "cell_Å_and_degrees": [6.453, 16.656, 16.891, 90.0, 90.0, 90.0], "fractional_sites": "Cr 0.1939 0.9016 0.3833; Si 0.1630 0.6959 0.2948; Si 0.2220 0.0992 0.4794; C 0.3060 0.7195 0.2003; C 0.2548 0.5944 0.3296; C 0.8761 0.6928 0.2755; C 0.5016 0.0895 0.5094; C 0.1729 0.2063 0.4486; C 0.0517 0.0749 0.5664; C 0.3038 0.8815 0.5018; C 0.0872 0.9217 0.2647; C 0.4621 0.8616 0.4469; C 0.1033 0.8477 0.4932; C 0.2868 0.9562 0.2743; C 0.9268 0.9409 0.3192; C 0.4194 0.8075 0.3840; C 0.0620 0.7936 0.4304; C 0.3257 0.0096 0.3382; C 0.9666 0.9946 0.3827; C 0.2192 0.7719 0.3747; C 0.1667 0.0301 0.3938; H 0.2856 0.6693 0.1584; H 0.4737 0.7265 0.2107; H 0.2485 0.7745 0.1716; H 0.2027 0.5470 0.2886; H 0.1948 0.5798 0.3890; H 0.4257 0.5924 0.3321; H 0.8401 0.6468 0.2306; H 0.8205 0.7514 0.2535; H 0.7881 0.6779 0.3295; H 0.5325 0.1254 0.5630; H 0.6064 0.1117 0.4628; H 0.5433 0.0268 0.5225; H 0.1931 0.2469 0.4996; H 0.0138 0.2143 0.4263; H 0.2809 0.2257 0.4018; H 0.0653 0.1230 0.6110; H 0.0961 0.0179 0.5947; H 0.8870 0.0708 0.5501; H 0.3343 0.9245 0.5493; H 0.0580 0.8788 0.2170; H 0.6157 0.8892 0.4517; H 0.9786 0.8649 0.5337; H 0.4133 0.9394 0.2346; H 0.7746 0.9123 0.3137; H 0.5416 0.7947 0.3407; H 0.9046 0.7701 0.4240; H 0.4831 0.0330 0.3461; H 0.8438 0.0057 0.4261"}, "gas": {"Cr(C9H14Si)2": {"search": "The learned potential OrbMol-v2 relaxed 24 shaken starts, with any groups turned, and no other isomer tried. DFT relaxed the shape that it has in the crystal's start, and the potential's lowest. The second ended lower, by 1.3 kJ/mol. One ring was then turned halfway to its next atom and it was relaxed again, which gained under 0.3 kJ/mol, if anything.", "ligand_atoms_at_bonding_distance": "Cr has 12 C", "dipole_D": 0.01, "structure_Å": "Cr -0.487 -0.609 -0.019; Si -1.620 2.530 -1.610; Si 2.775 -1.086 1.655; C -0.437 3.658 -0.674; C -1.730 3.116 -3.398; C -3.338 2.599 -0.841; C 3.642 0.350 0.798; C 3.317 -1.132 3.459; C 3.244 -2.717 0.838; C 0.025 -1.936 -1.612; C -1.941 -0.461 1.539; C 0.923 -0.839 -1.618; C -1.373 -1.692 -1.629; C -1.070 0.655 1.612; C -1.396 -1.771 1.522; C 0.430 0.491 -1.603; C -1.862 -0.360 -1.633; C 0.335 0.467 1.632; C 0.010 -1.955 1.562; C -0.975 0.763 -1.605; C 0.910 -0.844 1.603; H -0.805 4.697 -0.697; H 0.567 3.657 -1.128; H -0.328 3.362 0.380; H -2.103 4.151 -3.459; H -2.411 2.476 -3.982; H -0.743 3.082 -3.886; H -4.061 1.995 -1.413; H -3.711 3.636 -0.838; H -3.344 2.236 0.198; H 4.736 0.218 0.848; H 3.407 1.312 1.281; H 3.361 0.431 -0.263; H 4.407 -1.271 3.547; H 2.826 -1.958 3.998; H 3.052 -0.195 3.974; H 4.338 -2.853 0.863; H 2.922 -2.764 -0.214; H 2.797 -3.575 1.364; H 0.404 -2.961 -1.564; H -3.022 -0.313 1.464; H 2.000 -1.019 -1.570; H -2.076 -2.529 -1.581; H -1.481 1.668 1.590; H -2.056 -2.637 1.422; H 1.145 1.317 -1.536; H -2.943 -0.198 -1.578; H 0.986 1.347 1.618; H 0.407 -2.972 1.480"}}}, "run_times": ["r²SCAN single point on a molecule, to choose its spin, in VASP, 3 runs (49 atoms): 111 to 212 s each on 16 vCPUs (AMD EPYC, Intel Xeon).", "rev-vdW-DF2 relaxation of a crystal and its cell in VASP (196 atoms): 3,882 s on 16 vCPUs (AMD EPYC).", "single points on a crystal, up to r²SCAN+rVV10, in VASP (196 atoms): 2,153 s on 16 vCPUs (AMD EPYC).", "single points on a crystal, up to PBE0, in VASP (196 atoms): 4,911 s on 32 vCPUs (AMD EPYC).", "rev-vdW-DF2 single point on a molecule in its crystal's shape, in VASP (49 atoms): 400 s on 16 vCPUs (Intel Xeon).", "a search of a molecule's shapes, with the learned potential OrbMol-v2 (49 atoms): 189 s on 8 vCPUs (AMD EPYC).", "rev-vdW-DF2 relaxation of a molecule in VASP, 3 runs (49 atoms): 1,178 to 2,078 s each on 16 vCPUs (AMD EPYC, Intel Xeon).", "single points on a molecule, up to r²SCAN+rVV10, in VASP (49 atoms): 1,673 s on 16 vCPUs (AMD EPYC).", "single points on a molecule, up to PBE0, in VASP (49 atoms): 380 s on 16 vCPUs (Intel Xeon)."]}